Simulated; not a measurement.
{"formula": "CuSO4", "space_group": "Pnma", "property": "the electronic and static permittivities, Born charges and optical vibrations at Γ", "method": {"name": "the dielectric response, starting from the crystal as relaxed in PBE", "program": "our DFT code", "run_in": "PBE", "as_run": ["Our DFT code calculated the response to a field and the vibrations at Γ by perturbation theory in PBE, for the relaxed crystal, in its magnetic order."], "by_quantity": ["birefringence: PBE, of the electrons alone, at long wavelengths; in size", "refractive index: PBE, of the electrons alone, at long wavelengths"], "in_general": "Perturbation theory gives the electronic permittivity and, except in most magnets, the Born charges. Where it can't take the ground state's functional, another stands in. Harmonic vibrations give the ions' part. Against measurements, r²SCAN's electronic permittivity was typically 5% off (HSE06's 2%), at worst 31% high or 66% low, and the top frequency 3%. Across 120 crystals, r²SCAN's static permittivity was typically 4% off below 20, and 21% above. Our DFT code gives the electrons' response and force constants. A repeat uses VASP. Our own scripts take slopes where runs give only forces or Berry phases, impose symmetry and sum rules, find the modes, and apply Gonze and Lee's formulas.", "caveats": ["In our tests r²SCAN's ε∞ was 7% above measurement in GaAs, but 29% in Cu₂O, whose band edge has d states."]}, "notes": ["Our DFT code calculated the response to a field and the vibrations at Γ by perturbation theory in PBE, for the relaxed crystal, in its magnetic order."], "caution": "Some of these results are doubtful; see the notes after them.", "structure": {"cell": {"a": 8.434, "b": 6.842, "c": 5.068}, "sites": [["Cu", "4a", 0, 0, 0], ["S", "4c", 0.1855, 0.25, 0.4303], ["O", "4c", 0.1244, 0.25, 0.6996], ["O", "4c", 0.3705, 0.25, 0.4314], ["O", "8d", 0.1417, 0.0678, 0.2865]], "relaxed_in": "PBE", "starting_structure": "a measured one from the Crystallography Open Database"}, "values": {"electronic_permittivity": 7.08, "static_permittivity": 11.9, "refractive_index": 2.661, "birefringence": 0.402, "lowest_optical_vibration_at_Γ_in_cm⁻¹": 54, "highest_vibration_at_Γ_without_the_longitudinal_shift_in_cm⁻¹": 1164, "highest_vibration_at_Γ_with_the_longitudinal_shift_in_cm⁻¹": 1194}, "notes_on_the_results": {"notes": ["Electronic permittivity ε∞, with the ions held: 6.93 along a, 8.23 along b and 6.08 along c, with a mean of 7.08. Well below the gap and above the vibrations, the mean gives a refractive index of 2.661, and the birefringence is 0.402. In PBE, whose gaps are usually too narrow, the least direct gap is only 0.60 eV, so the index and the figures that follow from it may be too large. In our tests r²SCAN's ε∞ was 7% above measurement in GaAs, but 29% in Cu₂O, whose band edge has d states.", "Born charges in e, as means over directions: Cu +2.24 (principal values +1.77, +2.21 and +2.75), S +4.10 (principal values +3.47, +3.69 and +5.13), O1 −1.47 (principal values −2.35, −1.12 and −0.95), O2 −1.70 (principal values −3.14, −1.30 and −0.67), O3 −1.58 (principal values −3.20, −0.86 and −0.69).", "Static permittivity, with the ions free and the cell held: 11.7 along a, 13.5 along b and 10.6 along c, with a mean of 11.9. Of the 4.83 that the ions add to the mean, 0.65 comes from the vibration at 61 cm⁻¹ (kinetic energy 86% Cu and 12% O), 0.49 from that at 104 cm⁻¹ (76% O and 21% Cu) and 0.48 from that at 207 cm⁻¹ (53% Cu and 37% O). The polar vibrations' mean frequency, weighted by what each adds and taken over inverse squares, is 120 cm⁻¹.", "Optical vibrations at Γ, without the longitudinal shift, run from 54 to 1164 cm⁻¹, and number 69. The lowest one's kinetic energy is 92% Cu, and the highest one's 56% O and 44% S. With the field that a long polar wave brings, the highest frequency in any direction is 1194 cm⁻¹."], "on_the_method": {"caveats": ["In PBE, whose gaps are usually too narrow, the least direct gap is only 0.60 eV, so the index and the figures that follow from it may be too large."]}}, "run_times": {"this_calculation": ["Our DFT code, PBE DFPT Γ-point phonons, permittivity and Born charges with their ground state (24 atoms, 144 k-points, 576-point k-mesh for the field's response in a reduced basis, spin-polarised): 55 min on 16 vCPUs (AMD EPYC)."]}}